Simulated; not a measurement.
{"formula": "Ac2BiH3", "space_group": "C2/m", "property": "orbital make-up of the electronic states", "method": {"name": "r²SCAN, with Löwdin's projections of the states", "program": "our DFT code", "known_error": "In our tests on 61 crystals, our DFT code and VASP agreed within 0.05 eV on a centre and 1 point on a share nine times in ten, but another choice of orbitals often changes a share by 10 to 60% of itself, and typically moves a centre by 0.1 eV, or by 0.3 for an early metal's d and 0.7 for a metal's p."}, "notes": ["Our DFT code projects the states on free atoms' orbitals, made orthogonal by Löwdin's method, and our own script averages over energy, so counts and shares are approximate.", "A shell's centre is the mean energy of the middle 80% of its filled states, over all its element's atoms, and its marks are the means around their 10% and 90% points. Its count includes its share of the bonds, so a formally empty shell has one too.", "Energies are from the valence-band top, and states are counted down to −12 eV, or −17 for Ac 6d, Bi 6s and Bi 6p. A shell may have gaps between its marks, so its centre is a mean and needn't be a level. Weight in a distant band can pull a mark far out, and the centre too.", "The shares of the highest filled and the lowest empty state are means over any states that are degenerate with them. Those within 0.3 eV can differ, since a flatter band nearby can outweigh that state.", "The rest of the states lies in shells that aren't named, such as most elements' outer s, or in no orbital, as between the atoms. Most metals' empty p shells aren't projected on, so their neighbours' counts and shares take in part of that weight.", "The d shell of Ac is wide enough to take in part of the neighbours' states, so its weight in the filled states can be too high.", "The f shell of Ac is empty in the free atom, so its count is mixed in from other states, and its weight in the filled states depends much on the projection.", "r²SCAN puts the empty f levels of Ac too low, so their share of the lowest empty states can be too high.", "These states are calculated without spin–orbit coupling, which would split Bi 6p.", "The remaining notes are on the crystal's structure and ground state.", "Without spin–orbit coupling, the gap in r²SCAN of a compound of Pb, Bi or Po can be far wider than the real one, as it is in PbTe and Bi₂Te₃.", "With spin–orbit coupling a gap in r²SCAN is usually too narrow, so it needn't be nearer the real one than the gap without."], "structure": {"cell": {"a": 16.683, "b": 4.363, "c": 7.901, "beta": 114.81}, "sites": [["Ac", "4i", 0.0276, 0, 0.2652], ["Ac", "4i", 0.2961, 0, 0.3107], ["Bi", "4i", 0.3681, 0, 0.9513], ["H", "4i", 0.0946, 0, 0.6202], ["H", "4i", 0.193, 0, 0.4776], ["H", "4i", 0.4371, 0, 0.5819]], "relaxed_in": "r²SCAN", "starting_structure": "a calculated one from the Alexandria database"}, "values": {"filled_shells": {"Ac 6d": {"electrons_per_atom": 1.9, "centre_eV": null, "lower_mark_eV": null, "upper_mark_eV": -0.7}, "Ac 5f": {"electrons_per_atom": 0.4, "centre_eV": -2.39, "lower_mark_eV": -6.6, "upper_mark_eV": -0.6}, "Bi 6s": {"electrons_per_atom": 1.5, "centre_eV": -9.83, "lower_mark_eV": -10.2, "upper_mark_eV": -9.6}, "Bi 6p": {"electrons_per_atom": 3.7, "centre_eV": -1.28, "lower_mark_eV": -3.1, "upper_mark_eV": -0.4}, "H 1s": {"electrons_per_atom": 1.1, "centre_eV": -3.68, "lower_mark_eV": -4.8, "upper_mark_eV": -2.3}}, "shares_within_0.3_eV_of_the_valence_band_top_percent": {"Bi 6p": 58, "Ac 6d": 31, "Ac 5f": 7, "H 1s": 2, "the rest": 2}, "shares_within_0.3_eV_of_the_conduction_band_bottom_percent": {"Ac 6d": 82, "Ac 5f": 9, "Bi 6p": 3, "H 1s": 2, "the rest": 5}, "shares_of_the_highest_filled_state_percent": {"Bi 6p": 62, "Ac 6d": 21, "Ac 5f": 11, "H 1s": 4, "the rest": 1}, "shares_of_the_lowest_empty_state_percent": {"Ac 6d": 80, "Ac 5f": 10, "Bi 6p": 1, "H 1s": 1, "the rest": 8}}, "ground_state": {"method": "r²SCAN", "program": "our DFT code", "energy_above_hull_meV_per_atom": 21, "magnetic_order": "none"}, "notes_on_the_results": {"notes": ["Part of Ac 6d lies far down, among the s bands, which pull its lower mark down to −7.6 eV, and can pull its centre too, which comes out at −2.79 eV, so neither is given as a value."]}, "run_times": {"this_property": ["Our DFT code, r²SCAN single point with density of states (12 atoms, 144 k-points, 1,352-point k-mesh for the density of states): 93 s on 16 vCPUs (Intel Xeon)."]}}